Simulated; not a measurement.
{"formula": "SrIrZn3", "space_group": "P4/nmm", "property": "electric field gradients and quadrupole couplings", "method": {"name": "r²SCAN", "program": "dft", "known_error": "These runs use's own PAW data, which differ from the ground state's."}, "notes": ["The gradients are for atoms at rest. Vzz is the tensor's principal value of largest size. A coupling is the size of eQVzz/h, for the isotope's tabulated quadrupole moment Q (Stone, IAEA, INDC(NDS)-0833, 2021). A site's number counts its element's sites in the structure's order.", "Spin–orbit coupling is left out, which can move the gradients at and beside Ir. In our tests it moved some heavy elements' by next to nothing, and Bi's in Bi₂Se₃ by over half."], "caution": "Some of these results are doubtful; see the notes after them.", "structure": {"origin_choice": 2, "cell": {"a": 6.415, "c": 5.037}, "sites": [["Sr", "2a", 0.75, 0.25, 0], ["Ir", "2c", 0.25, 0.25, 0.3167], ["Zn", "2c", 0.25, 0.25, 0.8278], ["Zn", "4e", 0, 0, 0.5]], "relaxed_in": "r²SCAN", "starting_structure": "a calculated one from the Open Quantum Materials Database"}, "values": {"sites": {"Sr": {"Vzz_1e21_V_per_m2": 4.57, "asymmetry": 0.0, "isotope": "87Sr", "quadrupole_coupling_size_MHz": 33.7, "highest_NQR_line_MHz": 5.61}, "Ir": {"Vzz_1e21_V_per_m2": -11.4, "asymmetry": 0.0, "Vzz_axis": "along c (towards a neighbouring Zn)", "isotope": "191Ir", "quadrupole_coupling_size_MHz": 226, "highest_NQR_line_MHz": 113}, "Zn1": {"Vzz_1e21_V_per_m2": -15.3, "asymmetry": 0.0, "isotope": "67Zn", "quadrupole_coupling_size_MHz": 45.3, "highest_NQR_line_MHz": 13.6}, "Zn2": {"Vzz_1e21_V_per_m2": -14.3, "asymmetry": 0.11, "isotope": "67Zn", "quadrupole_coupling_size_MHz": 42.1, "highest_NQR_line_MHz": 12.6}}}, "ground_state": {"method": "r²SCAN", "program": "dft", "energy_above_hull_meV_per_atom": 0, "magnetic_order": "none"}, "notes_on_the_results": {"notes": ["By Löwdin's projections in the DFT code, Ir's d orbitals hold 8.56 electrons, and dxy + dx²−y² − (dxz + dyz)/2 − dz² is +0.01, with z along the axis of Vzz. These counts move charge from anions to cations, so they compare only between sites with like neighbours, and to about 0.03 electron. A positive imbalance makes Vzz more positive, but uneven p orbitals, which aren't counted, often outweigh it.", "The gradient at Ir is less sure than the known error says.", "At Sr, Zn1 and Zn2, a coarser mesh of k-points may change the gradient by up to a quarter, or by 0.04 × 10²¹ V/m² where it is small."]}, "run_times": {"this_property": ["r²SCAN single point with electric field gradients (10 atoms, 1,782 k-points): 62 s on 4 vCPUs (Intel Xeon).", "r²SCAN single point with electric field gradients on a coarser k-mesh as a check (10 atoms, 882 k-points): 48 s on 4 vCPUs (Intel Xeon).", "r²SCAN single point (10 atoms, 432 k-points): 33 s on 4 vCPUs (AMD EPYC).", "Together these used 9.5 vCPU-minutes."]}}